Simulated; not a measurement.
{"formula": "CrNi9Si2", "space_group": "P4/mmm", "property": "relaxed structure and formation energy", "method": {"name": "r²SCAN", "program": "dft", "known_error": "On magnetic metals in our tests, it missed measured formation enthalpies by 0.08 eV per atom and volumes by 2% on average. Its competing phases and elements may have used any of our builds. Put on one zero, their energies agreed within 0.13 meV per atom in nine of ten, but about one magnetic run in fifty ended in another state."}, "notes": ["A learned potential took the relaxation's first steps, and DFT finished it. No distortion of lower symmetry was looked for, except any that an order of spins or orbitals brings, so the crystal may be unstable against one.", "The hull is built from a list of measured and predicted phases of these elements, in the same method. Most of those were relaxed by a learned potential and then loosely by DFT, which in a few left the potential's cell as it was.", "In our tests the cohesive energies of 22 transition metals missed by 0.4 eV per atom on average, and a compound carries its elements' errors in proportion.", "The states at the Fermi level are averaged over about 0.1 eV.", "A label such as Ni1 counts that element's sites, in the structure's order.", "Our list of phases has no other structure of this formula, so none was compared.", "r²SCAN puts the magnetic metals Cr, Fe and Co too low in energy beside many of their compounds, so one that has been made can seem unstable, most of all where that element is among its competing phases. In our tests, the formation energies of CoSb, Co₂P, Zr₂Co, HfCo₂, FeGe, FeSi and Cr₃Si lay about 0.1 to 0.2 eV per atom above measured ones, but those of Pt's alloys with Cr or Fe (CrPt₃, FePt, FePt₃ and Fe₃Pt) lay about as far below.", "r²SCAN can give a metal moments that are too large, or that the real one lacks, and can choose the wrong order."], "caution": "Some of these results are doubtful; see the notes after them.", "values": {"formation_energy_eV_per_atom": -0.271, "energy_above_hull_meV_per_atom": 21, "cohesive_energy_eV_per_atom": 4.83, "band_gap_eV": 0.0, "states_at_fermi_level_per_eV_per_atom": 0.62, "unenhanced_sommerfeld_coefficient_mJ_per_K2_per_mol_of_atoms": 1.47, "density_g_per_cm3": 8.33, "volume_Å3_per_atom": 10.57, "magnetic_order": "ferromagnetic", "kind_of_order_is_decided_in_this_method": false, "net_moment_μB_per_formula_unit": 1.92, "dimensions_of_bonding": 3, "is_polar": false, "nearest_neighbours_Å": {"Ni–Ni": 2.44, "Ni–Si": 2.45, "Cr–Ni": 2.47}, "neighbours": {"Cr": "12 Ni (4 at 2.47 and 8 at 2.49 Å) [cuboctahedron]", "Ni1": "4 Cr at 2.47 Å and 8 Ni at 2.49 Å [cuboctahedron]", "Ni2": "8 Ni (4 at 2.44 and 4 at 2.47 Å) and 4 Si at 2.45 Å [cuboctahedron]", "Ni3": "8 Ni (4 at 2.44 and 4 at 2.45 Å) and 4 Si at 2.47 Å [cuboctahedron]", "Ni4": "2 Si at 2.45 Å, 8 Ni (2 at 2.45, 4 at 2.47 and 2 at 2.49 Å) and 2 Cr at 2.49 Å [cuboctahedron]", "Si": "12 Ni (8 at 2.45 and 4 at 2.47 Å) [cuboctahedron]"}, "shortest_distances_of_other_pairs_Å": {"Si–Si": 3.44, "Cr–Cr": 3.49, "Cr–Si": 3.49}, "lowest_mixture_of_other_formulas": [{"formula": "Cr6Ni16Si7", "space_group": "Fm-3m", "share_of_atoms": 0.403, "formation_energy_eV_per_atom": -0.425, "structure_is_from": "the Materials Project"}, {"formula": "Ni", "share_of_atoms": 0.319}, {"formula": "Ni3Si", "space_group": "Pm-3m", "share_of_atoms": 0.278, "formation_energy_eV_per_atom": -0.437, "structure_is_from": "the Materials Project"}], "energy_above_that_mixture_meV_per_atom": 21}, "structure": {"cell": {"a": 3.487, "c": 10.431}, "sites": [["Cr", "1a", 0, 0, 0], ["Ni", "1c", 0.5, 0.5, 0], ["Ni", "2e", 0, 0.5, 0.5], ["Ni", "2h", 0.5, 0.5, 0.3357], ["Ni", "4i", 0, 0.5, 0.1705], ["Si", "2g", 0, 0, 0.3349]], "relaxed_in": "r²SCAN", "before_relaxation": {"source": "a calculated one, made by putting other elements into a structure from the Materials Project or the Crystallography Open Database and relaxing it with the learned potential PET-OMat", "space_group": "P4/mmm", "cell": {"a": 3.518, "c": 10.499}, "sites": [["Cr", "1a", 0, 0, 0], ["Ni", "1c", 0.5, 0.5, 0], ["Ni", "2e", 0, 0.5, 0.5], ["Ni", "2h", 0.5, 0.5, 0.3347], ["Ni", "4i", 0, 0.5, 0.169], ["Si", "2g", 0, 0, 0.3348]]}}, "notes_on_the_results": {"notes": ["The formation energy is relative to antiferromagnetic bcc Cr, ferromagnetic fcc Ni and diamond Si.", "The relaxed crystal is itself among the listed phases, one from Alexandria.", "The magnetic order is undecided, since the lowest states are too close to rank with confidence."]}, "run_times": {"relaxation_and_ground_state": ["The learned potential PET-OMat, first guess at the structure, which DFT may not use (12 atoms): 9 s on 4 vCPUs (AMD EPYC).", "r²SCAN single point, 3 runs (12 atoms): from 9 s (256 k-points, light settings) to 18 s (256 k-points, spin-polarised, light settings) on 4 vCPUs (AMD EPYC), summing to 40 s.", "r²SCAN single point, 10 runs (spin-polarised): from 11 s (24 atoms, 128 k-points, light settings) to 45 s (48 atoms, 64 k-points, light settings) on 16 vCPUs, summing to 3.8 min.", "r²SCAN relaxation (12 atoms, 288 k-points, spin-polarised, 5 steps): 17 s on 16 vCPUs (AMD EPYC).", "r²SCAN single point with band energies (12 atoms, 784 k-points, bands at 164 k-points, spin-polarised): 23 s on 16 vCPUs (AMD EPYC).", "Together these used 75 vCPU-minutes."]}}